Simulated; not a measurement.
{"formula": "Cu3CdTi4O12", "space_group": "Im-3", "property": "electric field gradients and quadrupole couplings", "method": {"name": "r²SCAN+U (U = 3 eV on Cu and 1.4 eV on Ti)", "program": "dft", "known_error": "In our tests on 74 crystals, none a known magnet or with a U, 83 quadrupole couplings lay typically 10% from the measured ones, but small ones can be far off, and in four salts with nearly degenerate d orbitals Fe's Mössbauer splittings were mostly 1.6 to 3 times too large."}, "notes": ["The gradients are for atoms at rest. Vzz is the tensor's principal value of largest size. A coupling is the size of eQVzz/h, for the isotope's tabulated quadrupole moment Q (Stone, IAEA, INDC(NDS)-0833, 2021).", "The gradients are those of the magnetic state, whose order, uneven filling of the orbitals or slight distortion can give a site a gradient or an asymmetry that the structure's symmetry forbids. Where it makes a site's atoms differ, the largest is given. An NQR line leaves out the hyperfine field of that order, which would split it.", "The remaining notes are on the crystal's structure and ground state.", "In our tests on ten oxides and oxychlorides of divalent Cu, the gap in r²SCAN with a U missed measured ones by 0.4 eV on average, and was from 1.0 too narrow to 0.4 too wide.", "r²SCAN+U can choose the wrong magnetic order, or give one to a crystal that really has none."], "caution": "Some of these results are doubtful; see the notes after them.", "structure": {"cell": {"a": 7.397}, "sites": [["Cu", "6b", 0, 0.5, 0.5], ["Cd", "2a", 0, 0, 0], ["Ti", "8c", 0.25, 0.25, 0.25], ["O", "24g", 0, 0.179, 0.3042]], "relaxed_in": "r²SCAN+U (U = 3 eV on Cu and 1.4 eV on Ti)", "starting_structure": "a measured one from the Crystallography Open Database"}, "values": {"sites": {"Cu": {"Vzz_1e21_V_per_m2": -11.3, "asymmetry": 0.14, "Vzz_axis": "along ⟨100⟩", "isotope": "63Cu", "quadrupole_coupling_size_MHz": 60.0, "highest_NQR_line_MHz": 30.1}, "Cd": {"Vzz_1e21_V_per_m2": 0.0}, "Ti": {"Vzz_1e21_V_per_m2": -0.27, "asymmetry": 0.0, "isotope": "49Ti", "quadrupole_coupling_size_MHz": 1.59, "highest_NQR_line_MHz": 0.341}, "O": {"Vzz_1e21_V_per_m2": -2.84, "asymmetry": 0.94, "isotope": "17O", "quadrupole_coupling_size_MHz": 1.76, "highest_NQR_line_MHz": 0.469}}}, "ground_state": {"method": "r²SCAN+U", "program": "dft", "energy_above_hull_meV_per_atom": 25, "magnetic_order": "antiferromagnetic"}, "notes_on_the_results": {"notes": ["Among the atoms of Cu, Vzz lies along 3 different directions.", "By Löwdin's projections, Cu's d orbitals hold 9.28 electrons, and dxy + dx²−y² − (dxz + dyz)/2 − dz² is −0.64, with z along the axis of Vzz. These counts move charge from anions to cations, so they compare only between sites with like neighbours, and to about 0.03 electron. A positive imbalance makes Vzz more positive, but uneven p orbitals, which aren't counted, often outweigh it.", "Where the asymmetry is near 1, Vzz's sign and axis say little.", "The remaining notes are on the crystal's structure and ground state.", "The electrons with a U may settle in several states, and this is the lowest that a search found in this cell."]}, "run_times": {"this_property": ["r²SCAN+U single point with electric field gradients (40 atoms, 108 k-points, spin-polarised): 23 s on 16 vCPUs (AMD EPYC).", "r²SCAN+U single point (40 atoms, 108 k-points, spin-polarised): 29 s on 16 vCPUs (AMD EPYC).", "Together these used 14 vCPU-minutes."]}}